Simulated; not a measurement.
{"material": "amorphous Si₀.₆B₀.₄O₀.₇₂N₀.₇₂ on Ge", "family": "amorphous insulators on silicon, germanium and other cubic channels", "design": {"channel": "Ge", "host": "Si", "guest": "B", "share": 0.4, "nitrogen": 0.5}, "what": "one cell of amorphous Si₀.₆B₀.₄O₀.₇₂N₀.₇₂", "formula": "B22N40O39Si33", "method": "Quenched from the melt with the learned potential PET-MAD, which also gave the vibrations, and relaxed with its cell in r²SCAN (our DFT code). The gap with vibrations is from one snapshot, so its difference from the gap at rest is noisy. A gap is at Γ. It passes over one filled level for every 20 anions, and up to as many empty ones that are spread over fewer than ten atoms. The optical permittivity is from r²SCAN in VASP.", "check_against_measurements": {"summary": "This method failed its check, against internal photoemission from one group on 12 channels and photoemission from seven groups on silicon. Between channels, a change in the insulator's conduction edge over the channel's valence edge was 0.68 eV off (root mean square), where 0.5 was allowed and predicting no change gives 0.70. A change of insulator was 0.69 eV off for electrons, against 0.64, and 0.87 for holes, against 0.92. Without silica, both were about twice as far off as predicting no change. Against internal photoemission, the conduction edges of insulators other than silica lay 0.5 eV too low on silicon, on average, and 0.5 eV too high on germanium. Barriers for holes were 0.7 eV too high on average, and Al₂O₃'s and HfO₂'s on silicon 0.9 to 2.3 eV too high. Nine of the alloy channels weren't compared, SiGe among them. The channel's gap, which the barrier for electrons subtracts, is unchecked, as are the density, the permittivity and the bonds.", "properties": {}}, "caveats": ["By our own rule, a cell is partly crystallised if its cations' strongest Bragg peak is over half a perfect crystal's. Glassy ones have 0.15 to 0.4 of it, and some lie between.", "The hybrid's gaps of these glasses can miss those of real films by about 2 eV either way. Silica's is 9.9 eV against a measured 8.9 (Afanas'ev and Stesmans, 2000)."], "quench_ps": 13.8, "partly_crystallised": false, "density_g_cm3": 2.236, "optical_permittivity_zz": 2.734, "gap_ev": {"r2scan": 3.969, "hse06": 4.893, "dielectric_dependent_pbe0": 6.702, "dielectric_dependent_pbe0_with_vibrations": 6.202}, "cations": {"B": {"anions_around": 2.909, "median_bond_angstrom": 1.418}, "Si": {"anions_around": 3.939, "median_bond_angstrom": 1.68}}, "largest_force_left_ev_angstrom": 0.04, "structure_from_learned_potential": {"lattice_angstrom": [[12.137, 0.0, 0.0], [0.0, 12.137, 0.0], [0.0, 0.0, 12.137]], "sites_fractional": [["N", 0.7501, 0.9183, 0.5361], ["N", 0.4311, 0.6867, 0.639], ["N", 0.4777, 0.8784, 0.9177], ["Si", 0.7814, 0.6007, 0.8146], ["O", 0.4063, 0.9594, 0.6979], ["Si", 0.0332, 0.5593, 0.2872], ["B", 0.5631, 0.7342, 0.3605], ["O", 0.6232, 0.3508, 0.0903], ["O", 0.0856, 0.3352, 0.4391], ["O", 0.9173, 0.4395, 0.0225], ["O", 0.2268, 0.113, 0.0865], ["B", 0.7047, 0.4064, 0.1421], ["Si", 0.7574, 0.0059, 0.0724], ["N", 0.1778, 0.6417, 0.9662], ["B", 0.3762, 0.7632, 0.3956], ["B", 0.5325, 0.9944, 0.1456], ["O", 0.6203, 0.9464, 0.7562], ["B", 0.4308, 0.6204, 0.7482], ["N", 0.2909, 0.4292, 0.9202], ["Si", 0.0638, 0.2893, 0.3201], ["B", 0.4477, 0.1693, 0.2158], ["O", 0.6659, 0.3282, 0.8785], ["N", 0.0367, 0.5988, 0.1525], ["O", 0.3171, 0.301, 0.4074], ["N", 0.5109, 0.6469, 0.8422], ["B", 0.4953, 0.6666, 0.5437], ["N", 0.7443, 0.0005, 0.9233], ["N", 0.644, 0.6477, 0.3519], ["Si", 0.4131, 0.1968, 0.8661], ["O", 0.474, 0.2534, 0.9773], ["O", 0.223, 0.8469, 0.8639], ["N", 0.9722, 0.698, 0.9506], ["B", 0.6363, 0.5389, 0.6491], ["Si", 0.6988, 0.6287, 0.0634], ["Si", 0.9543, 0.2474, 0.7409], ["O", 0.3737, 0.2436, 0.2345], ["O", 0.1685, 0.8954, 0.4451], ["N", 0.2418, 0.7987, 0.6367], ["Si", 0.0139, 0.4634, 0.1105], ["Si", 0.1772, 0.485, 0.9521], ["Si", 0.9419, 0.4264, 0.8872], ["Si", 0.8122, 0.9098, 0.421], ["Si", 0.0711, 0.6367, 0.8653], ["N", 0.8087, 0.2649, 0.714], ["O", 0.94, 0.6277, 0.3494], ["B", 0.3567, 0.9273, 0.229], ["Si", 0.3872, 0.4232, 0.8334], ["N", 0.9404, 0.2206, 0.2989], ["O", 0.8495, 0.706, 0.7721], ["N", 0.0349, 0.3064, 0.6549], ["N", 0.8338, 0.3932, 0.4188], ["N", 0.8209, 0.7844, 0.3593], ["Si", 0.943, 0.7758, 0.8348], ["O", 0.4958, 0.0927, 0.8442], ["Si", 0.4892, 0.3859, 0.6694], ["N", 0.1775, 0.2212, 0.2763], ["B", 0.8529, 0.9486, 0.9319], ["Si", 0.0261, 0.9529, 0.0736], ["Si", 0.8682, 0.3435, 0.2965], ["O", 0.805, 0.0959, 0.1638], ["O", 0.511, 0.4673, 0.9388], ["O", 0.3448, 0.7747, 0.0211], ["Si", 0.1119, 0.3684, 0.5685], ["N", 0.43, 0.9257, 0.1266], ["N", 0.2853, 0.1476, 0.8717], ["O", 0.9662, 0.1151, 0.7619], ["B", 0.427, 0.974, 0.5859], ["O", 0.1312, 0.5536, 0.3755], ["N", 0.8839, 0.9423, 0.0451], ["O", 0.6781, 0.8137, 0.8852], ["Si", 0.9137, 0.0908, 0.2474], ["B", 0.6707, 0.6099, 0.4606], ["N", 0.44, 0.304, 0.7767], ["N", 0.0621, 0.7358, 0.7654], ["B", 0.4134, 0.8653, 0.0257], ["Si", 0.1997, 0.0998, 0.9584], ["N", 0.4781, 0.7276, 0.4391], ["O", 0.7581, 0.614, 0.9454], ["N", 0.5677, 0.6599, 0.0242], ["Si", 0.16, 0.8356, 0.7446], ["O", 0.8703, 0.0032, 0.347], ["Si", 0.2823, 0.951, 0.3973], ["O", 0.1299, 0.4213, 0.0622], ["B", 0.8197, 0.4915, 0.4541], ["Si", 0.1902, 0.7777, 0.5082], ["B", 0.7456, 0.1888, 0.6631], ["N", 0.9192, 0.9123, 0.8397], ["O", 0.7735, 0.3453, 0.206], ["O", 0.4417, 0.3461, 0.5497], ["N", 0.3626, 0.857, 0.3241], ["Si", 0.7315, 0.3712, 0.7677], ["O", 0.2841, 0.7138, 0.4377], ["O", 0.9595, 0.297, 0.8681], ["N", 0.997, 0.4161, 0.25], ["N", 0.8307, 0.4685, 0.8072], ["B", 0.3286, 0.7289, 0.6807], ["Si", 0.4865, 0.9681, 0.8059], ["O", 0.6859, 0.6073, 0.7214], ["B", 0.6838, 0.9235, 0.8569], ["Si", 0.0213, 0.0096, 0.8171], ["O", 0.0999, 0.5061, 0.5653], ["B", 0.8552, 0.6748, 0.4019], ["O", 0.3461, 0.9958, 0.5084], ["N", 0.5924, 0.5926, 0.5472], ["Si", 0.0612, 0.7107, 0.0617], ["N", 0.4239, 0.4994, 0.7252], ["Si", 0.1731, 0.0946, 0.2074], ["N", 0.3218, 0.6778, 0.7893], ["O", 0.6372, 0.9589, 0.11], ["N", 0.0624, 0.4982, 0.8628], ["O", 0.0883, 0.6921, 0.5088], ["O", 0.1032, 0.9547, 0.7262], ["N", 0.6767, 0.123, 0.6181], ["N", 0.0372, 0.048, 0.1865], ["N", 0.0795, 0.0295, 0.9483], ["N", 0.6318, 0.42, 0.6734], ["B", 0.3338, 0.3335, 0.5157], ["B", 0.5281, 0.5829, 0.9373], ["B", 0.1079, 0.5819, 0.486], ["N", 0.087, 0.8351, 0.1042], ["Si", 0.7126, 0.7458, 0.2733], ["Si", 0.5702, 0.3443, 0.9698], ["N", 0.7936, 0.6001, 0.475], ["O", 0.2473, 0.3524, 0.5825], ["O", 0.5337, 0.966, 0.5518], ["O", 0.7483, 0.7225, 0.1476], ["N", 0.2736, 0.0156, 0.2703], ["N", 0.5215, 0.096, 0.1995], ["O", 0.5982, 0.8194, 0.2905], ["O", 0.7166, 0.5172, 0.135], ["B", 0.2886, 0.2569, 0.3113], ["Si", 0.6556, 0.9912, 0.6017], ["Si", 0.5578, 0.758, 0.914], ["Si", 0.2785, 0.7329, 0.9109]]}, "structure_after_r2scan": {"lattice_angstrom": [[12.337, -0.286, -0.066], [-0.286, 12.107, 0.356], [-0.066, 0.356, 11.696]], "sites_fractional": [["N", 0.7443, 0.9044, 0.537], ["N", 0.429, 0.6957, 0.6365], ["N", 0.4884, 0.8767, 0.9119], ["Si", 0.7817, 0.5975, 0.8125], ["O", 0.4157, 0.9714, 0.6874], ["Si", 0.027, 0.5549, 0.2992], ["B", 0.5652, 0.7426, 0.351], ["O", 0.6186, 0.3508, 0.1038], ["O", 0.0844, 0.3283, 0.4532], ["O", 0.9155, 0.436, 0.0287], ["O", 0.2109, 0.154, 0.0745], ["B", 0.7066, 0.3992, 0.154], ["Si", 0.7624, 0.0124, 0.0637], ["N", 0.1764, 0.6406, 0.9708], ["B", 0.3801, 0.7751, 0.3889], ["B", 0.5334, 0.0104, 0.1389], ["O", 0.6239, 0.9531, 0.7437], ["B", 0.4271, 0.6231, 0.7488], ["N", 0.2842, 0.4266, 0.927], ["Si", 0.0644, 0.2853, 0.3306], ["B", 0.4452, 0.1665, 0.2302], ["O", 0.6621, 0.3247, 0.8881], ["N", 0.0296, 0.5972, 0.1596], ["O", 0.3046, 0.3333, 0.4026], ["N", 0.5085, 0.6452, 0.8432], ["B", 0.4919, 0.6744, 0.5409], ["N", 0.7527, 0.9964, 0.9127], ["N", 0.6304, 0.6473, 0.3427], ["Si", 0.4209, 0.1873, 0.8691], ["O", 0.4745, 0.24, 0.9881], ["O", 0.2287, 0.8487, 0.8624], ["N", 0.9733, 0.6912, 0.9494], ["B", 0.6293, 0.541, 0.6514], ["Si", 0.7026, 0.6214, 0.0678], ["Si", 0.9437, 0.2463, 0.7512], ["O", 0.3784, 0.2406, 0.2565], ["O", 0.172, 0.8993, 0.4332], ["N", 0.2475, 0.81, 0.6343], ["Si", 0.0107, 0.4627, 0.1187], ["Si", 0.1752, 0.4841, 0.9574], ["Si", 0.9385, 0.423, 0.89], ["Si", 0.8105, 0.8935, 0.4224], ["Si", 0.0714, 0.6366, 0.8649], ["N", 0.801, 0.2648, 0.7166], ["O", 0.9363, 0.6087, 0.3714], ["B", 0.3584, 0.9422, 0.213], ["Si", 0.382, 0.4208, 0.8409], ["N", 0.9435, 0.2105, 0.3075], ["O", 0.853, 0.7029, 0.7621], ["N", 0.0349, 0.3117, 0.6752], ["N", 0.8275, 0.3691, 0.4323], ["N", 0.8209, 0.7669, 0.3672], ["Si", 0.9453, 0.7727, 0.8287], ["O", 0.5108, 0.0981, 0.8383], ["Si", 0.4836, 0.3927, 0.672], ["N", 0.1773, 0.2248, 0.2834], ["B", 0.8554, 0.9414, 0.9304], ["Si", 0.0247, 0.9524, 0.0765], ["Si", 0.8683, 0.3279, 0.3081], ["O", 0.8156, 0.1027, 0.1517], ["O", 0.5053, 0.4594, 0.9447], ["O", 0.3519, 0.7741, 0.0237], ["Si", 0.1169, 0.3676, 0.5821], ["N", 0.4323, 0.941, 0.1113], ["N", 0.3002, 0.1218, 0.8679], ["O", 0.9573, 0.1128, 0.7637], ["B", 0.4342, 0.9846, 0.5704], ["O", 0.1327, 0.5571, 0.3787], ["N", 0.8834, 0.9406, 0.0487], ["O", 0.68, 0.8111, 0.8743], ["Si", 0.9173, 0.087, 0.2444], ["B", 0.653, 0.5992, 0.454], ["N", 0.4345, 0.3062, 0.7841], ["N", 0.0637, 0.742, 0.7603], ["B", 0.4206, 0.8684, 0.0188], ["Si", 0.201, 0.1018, 0.9528], ["N", 0.4807, 0.739, 0.4307], ["O", 0.7589, 0.608, 0.947], ["N", 0.5733, 0.6508, 0.029], ["Si", 0.1633, 0.8445, 0.7403], ["O", 0.8677, 0.9884, 0.3389], ["Si", 0.2847, 0.959, 0.3829], ["O", 0.1255, 0.4234, 0.0761], ["B", 0.7985, 0.465, 0.4572], ["Si", 0.196, 0.782, 0.5037], ["B", 0.7486, 0.191, 0.6495], ["N", 0.9215, 0.9064, 0.839], ["O", 0.7764, 0.3318, 0.2109], ["O", 0.4367, 0.3568, 0.5477], ["N", 0.3642, 0.8704, 0.3134], ["Si", 0.7268, 0.3682, 0.7701], ["O", 0.289, 0.7225, 0.4367], ["O", 0.9438, 0.2909, 0.8822], ["N", 0.9936, 0.411, 0.2635], ["N", 0.8283, 0.4667, 0.8068], ["B", 0.3301, 0.7364, 0.6802], ["Si", 0.4962, 0.9747, 0.798], ["O", 0.6808, 0.6073, 0.7246], ["B", 0.6883, 0.9229, 0.846], ["Si", 0.0215, 0.0081, 0.8121], ["O", 0.1151, 0.505, 0.5767], ["B", 0.8464, 0.6529, 0.4091], ["O", 0.3517, 0.0079, 0.4927], ["N", 0.5797, 0.5945, 0.5475], ["Si", 0.0582, 0.7104, 0.0646], ["N", 0.4197, 0.5021, 0.7261], ["Si", 0.171, 0.1086, 0.2008], ["N", 0.3222, 0.6785, 0.7922], ["O", 0.6365, 0.9844, 0.1001], ["N", 0.0606, 0.4969, 0.8647], ["O", 0.0959, 0.692, 0.5105], ["O", 0.1045, 0.9622, 0.7201], ["N", 0.6964, 0.1227, 0.5877], ["N", 0.0388, 0.05, 0.1859], ["N", 0.0823, 0.0277, 0.9453], ["N", 0.6266, 0.4205, 0.6746], ["B", 0.3288, 0.3452, 0.517], ["B", 0.5275, 0.577, 0.9415], ["B", 0.1162, 0.5832, 0.492], ["N", 0.0836, 0.8343, 0.1066], ["Si", 0.7163, 0.7424, 0.2702], ["Si", 0.5669, 0.3385, 0.9793], ["N", 0.7703, 0.5728, 0.4688], ["O", 0.2484, 0.3462, 0.5942], ["O", 0.5373, 0.9756, 0.5335], ["O", 0.7545, 0.7212, 0.143], ["N", 0.2738, 0.0261, 0.25], ["N", 0.5186, 0.0991, 0.2083], ["O", 0.6167, 0.8294, 0.2825], ["O", 0.7231, 0.5114, 0.1508], ["B", 0.2867, 0.2665, 0.3168], ["Si", 0.6594, 0.9909, 0.5871], ["Si", 0.5607, 0.7544, 0.9124], ["Si", 0.28, 0.733, 0.9133]]}, "run_times": ["r²SCAN and HSE06 on the channel's crystal in our DFT code (8 atoms): 44 s on 16 vCPUs (Intel Xeon).", "melt, quench and vibrations of the glass with PET-MAD, 6 runs (134 atoms): 2,565 to 3,136 s each on 4 vCPUs (AMD EPYC).", "r²SCAN relaxation of the glass in our DFT code, 6 runs (134 atoms): 119 to 272 s each on 16 vCPUs (AMD EPYC).", "levels of the glass in our DFT code, once with HSE06 and twice with dielectric-dependent PBE0, 6 runs (134 atoms): 158 to 208 s each on 16 vCPUs (AMD EPYC).", "melt and quench of the insulator on the channel with PET-MAD, 10 runs (264 atoms): 632 to 1,518 s each on 16 vCPUs (AMD EPYC, Intel Xeon).", "r²SCAN relaxation of the stack in our DFT code, 10 runs (264 atoms): 298 to 759 s each on 16 vCPUs (AMD EPYC, Intel Xeon)."]}